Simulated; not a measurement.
{"formula": "SrPtAgGa2", "space_group": "P4/nmm", "property": "relaxed structure and formation energy", "method": {"name": "r²SCAN", "program": "dft", "known_error": "On alloys and other crystals with few anions or none in our tests, it missed measured formation enthalpies by 0.05 eV per atom and volumes by 1.5% on average. Its competing phases and elements may have used any of our builds. Put on one zero, their energies agreed within 0.13 meV per atom in nine of ten, but about one magnetic run in fifty ended in another state."}, "notes": ["A learned potential took the relaxation's first steps, and DFT finished it. No distortion of lower symmetry was looked for, except any that an order of spins or orbitals brings, so the crystal may be unstable against one.", "The values with spin–orbit coupling rest on a further run, with no atom moved. All the others leave it out.", "The hull is built from a list of measured and predicted phases of these elements, in the same method. Most of those were relaxed by a learned potential and then loosely by DFT, which in a few left the potential's cell as it was.", "In our tests the cohesive energies of 22 transition metals missed by 0.4 eV per atom on average, and a compound carries its elements' errors in proportion.", "The states at the Fermi level are averaged over about 0.1 eV.", "A label such as Ga1 counts that element's sites, in the structure's order.", "The formation energy is relative to fcc Sr (ferromagnetic in r²SCAN, unlike the real metal; the moments lower that metal by about 8 meV per Sr atom), fcc Pt, fcc Ag and α-Ga.", "Our list of phases has no other structure of this formula, so none was compared."], "structure": {"origin_choice": 2, "cell": {"a": 4.467, "c": 10.399}, "sites": [["Sr", "2c", 0.25, 0.25, 0.257], ["Pt", "2c", 0.25, 0.25, 0.6208], ["Ag", "2a", 0.75, 0.25, 0], ["Ga", "2b", 0.75, 0.25, 0.5], ["Ga", "2c", 0.25, 0.25, 0.8604]], "relaxed_in": "r²SCAN", "before_relaxation": {"source": "a calculated one from the Open Quantum Materials Database", "space_group": "P4/nmm", "origin_choice": 2, "cell": {"a": 4.535, "c": 10.369}, "sites": [["Sr", "2c", 0.25, 0.25, 0.2573], ["Pt", "2c", 0.25, 0.25, 0.6195], ["Ag", "2a", 0.75, 0.25, 0], ["Ga", "2b", 0.75, 0.25, 0.5], ["Ga", "2c", 0.25, 0.25, 0.8607]]}}, "values": {"formation_energy_eV_per_atom": -0.662, "energy_above_hull_meV_per_atom": 10, "cohesive_energy_eV_per_atom": 3.87, "band_gap_eV": 0.0, "states_at_fermi_level_per_eV_per_atom": 0.48, "unenhanced_sommerfeld_coefficient_mJ_per_K2_per_mol_of_atoms": 1.14, "density_g_per_cm3": 8.48, "volume_Å3_per_atom": 20.75, "magnetic_order": "none", "formation_energy_with_spin_orbit_eV_per_atom": -0.652, "band_gap_with_spin_orbit_eV": 0.0, "states_at_fermi_level_with_spin_orbit_per_eV_per_atom": 0.49, "dimensions_of_bonding": 3, "is_polar": false, "nearest_neighbours_Å": {"Pt–Ga": 2.49, "Ag–Ga": 2.66, "Sr–Ga": 3.37}, "neighbours": {"Sr": "8 Ga (4 at 3.37 and 4 at 3.39 Å), 4 Pt at 3.40 Å and 4 Ag at 3.48 Å", "Pt": "5 Ga (1 at 2.49 and 4 at 2.56 Å) and 4 Sr at 3.40 Å", "Ag": "4 Ga at 2.66 Å, 4 Ag at 3.16 Å and 4 Sr at 3.48 Å [distorted cuboctahedron]", "Ga1": "4 Pt at 2.56 Å, 4 Ga at 3.16 Å and 4 Sr at 3.37 Å", "Ga2": "1 Pt at 2.49 Å, 4 Ag at 2.66 Å and 4 Sr at 3.39 Å"}, "lowest_mixture_of_other_formulas": [{"formula": "Sr2Pt3Ga5", "space_group": "Ibam", "share_of_atoms": 0.4, "formation_energy_eV_per_atom": -0.857, "structure_is_from": "Alexandria"}, {"formula": "SrAg5", "space_group": "P6/mmm", "share_of_atoms": 0.24, "formation_energy_eV_per_atom": -0.181, "structure_is_from": "the Materials Project"}, {"formula": "SrPtGa3", "space_group": "Cmcm", "share_of_atoms": 0.2, "formation_energy_eV_per_atom": -0.761, "structure_is_by_analogy": true}, {"formula": "SrPtGa2", "space_group": "Cmcm", "share_of_atoms": 0.16, "formation_energy_eV_per_atom": -0.835, "structure_is_by_analogy": true}], "energy_above_that_mixture_meV_per_atom": 10}, "notes_on_the_results": {"notes": ["No lower state came from starting with parallel spins."]}, "run_times": {"relaxation_and_ground_state": ["The learned potential PET-MAD, first guess at the structure, which DFT may not use (10 atoms): 14 s on 4 vCPUs (Intel Xeon).", "r²SCAN single point, 5 runs (10 atoms): from 9 s (192 k-points, light settings) to 21 s (192 k-points, spin-polarised, light settings) on 4 vCPUs (AMD EPYC), summing to 76 s.", "r²SCAN relaxation, 2 runs (10 atoms, 5 steps): 10 s (196 k-points) and 15 s (432 k-points) on 16 vCPUs (AMD EPYC).", "r²SCAN single point with band energies (10 atoms, 256 k-points, bands at 121 k-points): 9 s on 16 vCPUs (AMD EPYC).", "r²SCAN single point with density of states (10 atoms, 147 k-points, 1,176-point k-mesh for the density of states): 8 s on 16 vCPUs (AMD EPYC).", "r²SCAN+SOC single point with density of states (10 atoms, 147 k-points, 1,176-point k-mesh for the density of states): 35 s on 16 vCPUs (AMD EPYC).", "Together these used 27 vCPU-minutes."]}}